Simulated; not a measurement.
{"formula": "LiPbSb", "space_group": "P4/nmm", "property": "spin–orbit splittings at the band edges", "method": {"name": "r²SCAN with spin–orbit coupling", "program": "dft", "known_error": "In our tests on 11 semiconductors with no atom heavier than tellurium, r²SCAN's split-off energies were typically 5% under the measured ones (in Carrier and Wei, arXiv:cond-mat/0403409), while its gaps are usually too narrow, and its spin splittings have had only one test against measurement (Sakano et al., arXiv:1205.3005)."}, "notes": ["The bands, and so the gap, were made self-consistent with spin–orbit coupling, with no atom moved.", "The remaining notes are on the crystal's structure and ground state.", "Without spin–orbit coupling, the gap in r²SCAN+rVV10 of a compound of Pb, Bi or Po can be far wider than the real one, as it is in PbTe and Bi₂Te₃.", "With spin–orbit coupling a gap in r²SCAN+rVV10 is usually too narrow, so it needn't be nearer the real one than the gap without."], "values": {"r²SCAN_gap_without_the_coupling_eV": 0.42, "r²SCAN_gap_with_the_coupling_eV": 0.0}, "structure": {"origin_choice": 2, "cell": {"a": 4.684, "c": 6.969}, "sites": [["Li", "2a", 0.75, 0.25, 0], ["Pb", "2c", 0.25, 0.25, 0.3248], ["Sb", "2c", 0.25, 0.25, 0.76]], "relaxed_in": "r²SCAN+rVV10", "starting_structure": "a calculated one from the Open Quantum Materials Database"}, "ground_state": {"method": "r²SCAN+rVV10", "program": "dft", "energy_above_hull_meV_per_atom": 0, "magnetic_order": "none"}, "notes_on_the_results": {"notes": ["With the coupling any gap is under 0.05 eV in this functional, so there are no band edges to tell of."]}, "run_times": {"this_property": ["r²SCAN single point, 2 runs (6 atoms): 5 s (64 k-points) and 6 s (256 k-points) on 4 vCPUs (Intel Xeon).", "r²SCAN single point with band energies, 5 runs (6 atoms, 150 k-points): from 4 s (bands at 15 k-points) to 10 s (bands at 42 k-points) on 4 vCPUs, summing to 40 s.", "r²SCAN+SOC single point with band energies (6 atoms, 96 k-points, with a search for the band edges over many further k-points): 8 s on 16 vCPUs (AMD EPYC).", "Together these used 5.5 vCPU-minutes."]}}